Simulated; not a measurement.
{"formula": "Rb3Tl2O4", "space_group": "C2/c", "property": "plasma frequency and Fermi velocity", "method": {"name": "r²SCAN", "program": "The DFT code and BoltzTraP2 26.3.1", "known_error": "In our tests on 28 metals, its plasma frequencies missed the measured ones by 13% in the median and were mostly too high, most of all in the magnets Fe and FeSn, at 1.7 and 2.6 times the measured."}, "notes": ["BoltzTraP2 interpolated the bands from 398 irreducible k-points. The sums over the Fermi surface are at 300 K, without spin–orbit coupling. The plasma frequency is Drude's, unscreened. All electrons are taken to have one mean free path λ, which isn't calculated. Correlations that make electrons heavier are left out."], "structure": {"cell": {"a": 12.011, "b": 10.798, "c": 6.38, "beta": 92.88}, "sites": [["Rb", "4e", 0, 0.0788, 0.25], ["Rb", "8f", 0.1094, 0.3175, 0.5494], ["Tl", "8f", 0.2326, 0.1072, 0.9266], ["O", "8f", 0.1217, 0.2687, 0.0158], ["O", "8f", 0.1871, 0.0666, 0.5873]], "relaxed_in": "r²SCAN", "starting_structure": "a calculated one from the Alexandria database"}, "values": {"plasma_frequency_eV": 1.94, "rms_fermi_velocity_1e5_m_per_s": 4.17, "resistivity_times_mean_free_path_1e-16_ohm_m2": 55.3, "lowest_plasma_frequency_eV": 0.66, "highest_plasma_frequency_eV": 2.42, "resistivity_times_mean_free_path_along_best_axis_1e-16_ohm_m2": 36.3, "resistivity_times_mean_free_path_along_worst_axis_1e-16_ohm_m2": 468}, "ground_state": {"method": "r²SCAN", "program": "dft", "energy_above_hull_meV_per_atom": 77, "magnetic_order": "none"}, "notes_on_the_results": {"notes": ["The plasma frequency is 2.42 eV along c, 2.24 along b and 0.66 normal to the bc plane, with a root mean square of 1.94. On their own k-mesh, these sums have 0.19 states per eV and atom at the Fermi level.", "The resistivity times λ is 36.3 × 10⁻¹⁶ Ω m² along c, 40.7 along b and 468 normal to the bc plane, with a harmonic mean of 55.3."]}, "run_times": {"this_property": ["r²SCAN single point with band energies, 5 runs (18 atoms, 120 k-points): from 20 s (bands at 55 k-points) to 81 s (bands at 398 k-points) on 16 vCPUs (Intel Xeon), summing to 3.9 min.", "BoltzTraP2, band interpolation and Boltzmann transport, 3 runs (18 atoms, 2 bands): from 2 s (55 irreducible k-points) to 3 s (398 irreducible k-points) on 4 vCPUs (AMD EPYC), summing to 7 s.", "Together these used 63 vCPU-minutes."]}}